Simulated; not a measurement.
{"formula": "Sc2Al", "space_group": "P6_3/mmc", "property": "relaxed structure and ground state", "method": {"name": "BLYP", "program": "dft", "in_general": "The crystal is relaxed with density functional theory in a plane-wave PAW code, using BLYP, a GGA functional, with spin. DFT starts from a learned potential's guess (PET-MAD or PET-OMat) where that lies near the starting structure, and from the starting structure too where the guess goes far. A few collinear magnetic orders are tried wherever a moment survives, and the relaxation keeps the starting symmetry unless such an order lowers it. All this is at 0 K, for perfectly ordered crystals, without zero-point energy, spin–orbit coupling, a Hubbard U or long-range dispersion forces."}, "values": {"volume_Å3_per_atom": 21.84, "density_g_per_cm3": 2.96, "formation_energy_eV_per_atom": -0.375, "band_gap_eV": 0.0, "magnetic_order": "none"}, "structure": {"cell": {"a": 4.929, "c": 6.227}, "sites": [["Sc", "2a", 0, 0, 0], ["Sc", "2c", "1/3", "2/3", 0.25], ["Al", "2d", "1/3", "2/3", 0.75]], "relaxed_in": "BLYP", "starting_structure": "a calculated one from the Materials Project", "before_relaxation": {"space_group": "P6_3/mmc", "cell": {"a": 4.893, "c": 6.161}, "sites": [["Sc", "2a", 0, 0, 0], ["Sc", "2c", "1/3", "2/3", 0.25], ["Al", "2d", "1/3", "2/3", 0.75]]}}, "notes_on_the_results": {"notes": ["Relaxed Sc₂Al: space group P6_3/mmc, 6 atoms in the primitive cell, 21.84 Å³ per atom, 2.96 g/cm³", "Neighbours: Sc1 has 8 Sc (2 at 3.11 and 6 at 3.24 Å) and 6 Al at 3.24 Å. Sc2 has 5 Al (3 at 2.85 and 2 at 3.11 Å) and 6 Sc at 3.24 Å. Al has 11 Sc (3 at 2.85, 2 at 3.11 and 6 at 3.24 Å).", "Formation energy: −0.375 eV per atom, from hcp Sc (space group P6_3/mmc) and fcc Al (space group Fm-3m).", "Magnetism: no moments. No lower state came from starting with parallel or opposed spins.", "Band gap (BLYP): none, so it is a metal. The density of states at the Fermi level, averaged over about 0.1 eV, is 1.48 per eV per atom."]}, "run_times": {"this_calculation": ["BLYP single point, 17 runs: from 4 s (6 atoms, 294 k-points, light settings) to 18 s (12 atoms, 144 k-points, spin-polarised, light settings) on 4 vCPUs (AMD EPYC), summing to 2.3 min.", "BLYP relaxation (6 atoms, 384 k-points, 5 steps): 11 s on 4 vCPUs (AMD EPYC).", "BLYP single point with band energies (6 atoms, 448 k-points, bands at 150 k-points): 14 s on 4 vCPUs (AMD EPYC).", "Together these used 11 vCPU-minutes."]}}